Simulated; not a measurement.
{"material": "Al₃Sc(111) on TiO₂-ended SrTiO₃(001) (cubic perovskite structure)", "family": "metal films on ceramics with which they would react", "design": {"metal": "Al3Sc(111)", "substrate": "SrTiO3(001):TiO2"}, "interface": "Al₃Sc(111) on TiO₂-ended SrTiO₃(001) (cubic perovskite structure)", "metal_structure": "L1₂", "model": "A clean film on a clean face, at 0 K. It is strained to a common cell with at least six of its atoms to a layer, and never to a smaller one or a multiple of that, even where the two lattices match, so it usually meets the face at many different sites. The work of adhesion is the work to part them, or twice the metal's surface energy if that is less. The contact angle follows from it by the Young–Dupré equation.", "method": "r²SCAN+rVV10 with PAW at 450 eV, in the DFT code. The learned potential PET-MAD searched for the face's reconstruction and the film's placing, and DFT relaxed the lowest that it found, with the ceramic's lower half held and the film's outer layers rigid. There is no dipole correction. Each material's crystal and surface energy, and an insulator's band edges, were calculated once beforehand, and aren't among this design's timed runs.", "check_against_measurements": {"summary": "This method failed its check. On 45 pairs that would react, changes in the work of adhesion were 1.3 J/m² from those of liquid drops, mostly read at second hand, where 0.45 was allowed and predicting none gives 0.94. Under half of the large changes had the right sign. The drops' works were divided by 0.78, for temperature. A real drop lies on the products of its reaction, while this film lies on the unreacted crystal. The angle was not scored, and the height and any barrier are unchecked.", "properties": {}}, "known_limit": "The work to part is the strained film's, while the metal's surface energy is the unstrained one. The contact angle, the cap on the work of adhesion and any interface energy therefore mix the two, and may be biased where the strain changes the film's area by over 5%, as it does in this cell. The size of that bias wasn't calculated.", "warnings": ["A barrier below about 1 eV may be no barrier at all, since r²SCAN's Fermi level stops near its own conduction edge, which lies up to 0.8 eV below HSE06's.", "There is no Hubbard U, and no spin unless the metal is a magnet, so electrons that pass to the oxide's cations are poorly described.", "The film is perfectly ordered, and none of its elements is let gather at a face. Its contact angle is only formal."], "caution": "Some of these results are doubtful; see the notes after them.", "work_of_adhesion_J_per_m2": 1.43, "work_to_part_J_per_m2": 1.43, "work_to_part_before_sides_relax_J_per_m2": 2.83, "work_to_part_by_PET_MAD_J_per_m2": 1.18, "given_back_as_sides_relax_J_per_m2": {"film": 0.54, "ceramic": 0.86}, "contact_angle_degrees": 93, "metal_surface_energy_J_per_m2": 1.5, "ceramic_surface_energy_mean_of_both_faces_J_per_m2": 1.43, "first_layer_above_highest_ceramic_atom_angstrom": 1.57, "first_layer_to_nearest_ceramic_atom": {"Al–Sr": {"least_angstrom": 4.2, "mean_angstrom": 4.74, "film_atoms": 15, "film_atoms_near_the_least": 6, "near_means_within_angstrom": 0.35}, "Al–O": {"least_angstrom": 1.88, "mean_angstrom": 2.53, "film_atoms": 15, "film_atoms_near_the_least": 7, "near_means_within_angstrom": 0.35}, "Al–Ti": {"least_angstrom": 2.7, "mean_angstrom": 2.98, "film_atoms": 15, "film_atoms_near_the_least": 11, "near_means_within_angstrom": 0.35}, "Sc–Sr": {"least_angstrom": 3.21, "mean_angstrom": 4.47, "film_atoms": 5, "film_atoms_near_the_least": 1, "near_means_within_angstrom": 0.35}, "Sc–O": {"least_angstrom": 2.05, "mean_angstrom": 2.2, "film_atoms": 5, "film_atoms_near_the_least": 5, "near_means_within_angstrom": 0.35}, "Sc–Ti": {"least_angstrom": 2.86, "mean_angstrom": 3.02, "film_atoms": 5, "film_atoms_near_the_least": 5, "near_means_within_angstrom": 0.35}}, "in_the_top_angstrom_of_a_cell_of_the_bare_face": "2 O and 1 Ti", "area_angstrom2": 136.7, "film_principal_strains": [-0.0072, -0.0447], "angle_as_laid_between_film_shortest_in_plane_bond_and_face_shortest_repeat_degrees": 15.9, "k_mesh": [5, 1, 1], "electron_barrier_with_HSE06_edges_eV": 0.07, "ceramic_HSE06_gap_on_its_mesh_eV": 3.36, "barrier_range_over_the_middle_atoms_eV": 0.54, "barrier_definition": "The bulk's HSE06 conduction edge, lined up on the electrostatic potential at the slab's middle atoms, less the slab's r²SCAN+rVV10 Fermi level. The range is the span of those atoms' line-ups. That span is between single sites of a thin, relaxed slab, and isn't the mean's error. In 173 test designs the innermost atoms alone moved the mean by at most about 0.25 eV.", "bulk_HSE06_and_r2SCAN_edges_seconds_on_16_CPUs": 19, "crystals": ["Al₃Sc is indexed in Pm-3m, with a = 4.079 Å, as DFT relaxed it. It started from the Materials Project's entry mp-2121, which PET-MAD relaxed first."], "structure_relaxed_by_PET_MAD": {"cell_angstrom": [[3.897, 3.897, 0.0], [-15.588, 19.485, 0.0], [0.0, 0.0, 30.552]], "elements": ["Sr", "Sr", "Sr", "Sr", "Sr", "Sr", "Sr", "Sr", "Sr", "O", "O", "O", "O", "O", "O", "O", "O", "O", "Ti", "Ti", "Ti", "Ti", "Ti", "Ti", "Ti", "Ti", "Ti", "O", "O", "O", "O", "O", "O", "O", "O", "O", "O", "O", "O", "O", "O", "O", "O", "O", "O", "Sr", "Sr", "Sr", "Sr", "Sr", "Sr", "Sr", "Sr", "Sr", "O", "O", "O", "O", "O", "O", "O", "O", "O", "Ti", "Ti", "Ti", "Ti", "Ti", "Ti", "Ti", "Ti", "Ti", "O", "O", "O", "O", "O", "O", "O", "O", "O", "O", "O", "O", "O", "O", "O", "O", "O", "O", "Sr", "Sr", "Sr", "Sr", "Sr", "Sr", "Sr", "Sr", "Sr", "O", "O", "O", "O", "O", "O", "O", "O", "O", "Ti", "Ti", "Ti", "Ti", "Ti", "Ti", "Ti", "Ti", "Ti", "O", "O", "O", "O", "O", "O", "O", "O", "O", "O", "O", "O", "O", "O", "O", "O", "O", "O", "Al", "Al", "Al", "Al", "Al", "Al", "Al", "Al", "Al", "Al", "Al", "Al", "Al", "Al", "Al", "Sc", "Sc", "Sc", "Sc", "Sc", "Al", "Al", "Al", "Al", "Al", "Al", "Al", "Al", "Al", "Al", "Al", "Al", "Al", "Al", "Al", "Sc", "Sc", "Sc", "Sc", "Sc", "Al", "Al", "Al", "Al", "Al", "Al", "Al", "Al", "Al", "Al", "Al", "Al", "Al", "Al", "Al", "Sc", "Sc", "Sc", "Sc", "Sc", "Al", "Al", "Al", "Al", "Al", "Al", "Al", "Al", "Al", "Al", "Al", "Al", "Al", "Al", "Al", "Sc", "Sc", "Sc", "Sc", "Sc"], "positions_angstrom": [[-11.69, 15.589, 5.688], [-11.69, 19.486, 5.688], [-7.793, 11.692, 5.688], [-7.793, 15.589, 5.688], [-3.896, 7.795, 5.688], [-3.896, 11.692, 5.688], [-15.587, 19.486, 5.688], [0.001, 3.898, 5.688], [0.001, 7.795, 5.688], [-9.743, 17.537, 5.5], [-13.64, 17.537, 5.5], [-5.846, 13.64, 5.5], [-9.743, 13.64, 5.5], [-1.949, 9.743, 5.5], [-5.846, 9.743, 5.5], [1.948, 1.948, 5.5], [1.948, 5.846, 5.5], [-1.949, 5.846, 5.5], [-9.741, 17.537, 7.4], [-13.638, 17.537, 7.4], [-5.844, 13.64, 7.4], [-9.741, 13.64, 7.4], [-1.947, 9.743, 7.4], [-5.844, 9.743, 7.4], [-13.638, 21.434, 7.4], [1.95, 5.846, 7.4], [-1.947, 5.846, 7.4], [-11.691, 17.537, 7.446], [-11.691, 21.434, 7.446], [-7.794, 13.64, 7.446], [-7.794, 17.537, 7.446], [-3.897, 9.743, 7.446], [-7.794, 9.743, 7.446], [0.0, 1.949, 7.446], [0.0, 5.846, 7.446], [-3.897, 5.846, 7.446], [-9.741, 15.588, 7.447], [-9.741, 19.486, 7.447], [-5.844, 11.691, 7.447], [-5.844, 15.588, 7.447], [-1.947, 7.794, 7.447], [-5.844, 7.794, 7.447], [-13.638, 19.486, 7.447], [1.95, 3.897, 7.447], [-1.947, 3.897, 7.447], [-11.691, 15.588, 9.417], [-11.691, 19.485, 9.417], [-7.794, 11.691, 9.417], [-7.794, 15.588, 9.417], [-3.897, 7.794, 9.417], [-3.897, 11.691, 9.417], [0.0, 0.0, 9.417], [-0.0, 3.897, 9.417], [-0.0, 7.794, 9.417], [-9.743, 17.537, 9.417], [-13.64, 17.537, 9.417], [-5.846, 13.64, 9.417], [-9.743, 13.64, 9.417], [-1.949, 9.743, 9.417], [-5.846, 9.743, 9.417], [1.948, 1.948, 9.417], [1.948, 5.846, 9.417], [-1.949, 5.846, 9.417], [-9.738, 17.536, 11.322], [-13.617, 17.504, 11.324], [-5.85, 13.625, 11.328], [-9.699, 13.612, 11.34], [-1.96, 9.749, 11.308], [-5.884, 9.738, 11.334], [1.934, 1.971, 11.295], [1.936, 5.848, 11.382], [-1.96, 5.859, 11.295], [-11.699, 17.56, 11.315], [-11.687, 21.431, 11.452], [-7.77, 13.672, 11.327], [-7.787, 17.511, 11.459], [-3.889, 9.788, 11.473], [-7.795, 9.664, 11.372], [0.006, 1.962, 11.368], [-0.011, 5.883, 11.374], [-3.888, 5.815, 11.358], [-9.749, 15.588, 11.438], [-9.72, 19.492, 11.322], [-5.891, 11.661, 11.421], [-5.79, 15.561, 11.353], [-1.987, 7.821, 11.331], [-5.792, 7.786, 11.389], [-13.635, 19.495, 11.463], [1.959, 3.907, 11.318], [-1.923, 3.937, 11.445], [-11.628, 15.595, 13.224], [-11.732, 19.456, 13.29], [-7.784, 11.634, 13.372], [-7.689, 15.563, 13.253], [-3.917, 7.776, 13.213], [-3.959, 11.677, 13.332], [-15.586, 19.504, 13.132], [-0.04, 3.921, 13.294], [-0.019, 7.767, 13.186], [-9.958, 17.689, 13.33], [-13.505, 17.381, 13.434], [-5.846, 13.596, 13.405], [-9.546, 13.458, 13.325], [-1.772, 9.725, 13.421], [-5.995, 9.678, 13.418], [1.84, 2.154, 13.352], [1.904, 5.82, 13.345], [-1.938, 6.105, 13.373], [-9.568, 17.437, 15.15], [-13.576, 17.256, 15.343], [-5.895, 13.64, 15.362], [-9.716, 13.714, 15.21], [-2.057, 9.77, 15.278], [-5.797, 9.654, 15.316], [-13.479, 21.563, 15.169], [1.734, 5.947, 15.446], [-2.044, 5.735, 15.212], [-11.698, 17.27, 15.608], [-11.614, 21.622, 15.202], [-7.807, 13.361, 15.592], [-7.779, 17.641, 14.948], [-3.892, 9.487, 15.074], [-3.871, 13.979, 15.558], [0.181, 2.335, 15.772], [-0.117, 5.751, 15.504], [-3.791, 6.394, 15.509], [-9.586, 15.549, 14.99], [-9.864, 19.338, 15.648], [-5.513, 11.658, 15.484], [-6.159, 15.556, 15.404], [-1.551, 8.089, 15.993], [-6.185, 7.781, 15.613], [-13.71, 19.682, 15.16], [2.362, 4.113, 15.262], [-2.169, 3.945, 15.003], [-9.186, 25.898, 18.194], [-7.594, 20.797, 17.458], [-21.856, 35.085, 17.284], [-15.896, 32.748, 17.898], [-14.231, 27.509, 17.867], [-10.406, 21.522, 18.117], [-4.969, 20.003, 17.878], [-19.535, 33.652, 17.448], [-13.353, 32.098, 17.785], [-11.722, 26.483, 17.492], [-8.478, 23.411, 18.073], [-6.83, 18.097, 17.958], [-17.08, 35.151, 17.355], [-15.308, 30.072, 17.354], [-13.646, 24.667, 18.122], [-11.474, 23.544, 16.344], [-5.696, 22.769, 17.872], [-19.606, 36.68, 17.79], [-18.052, 31.04, 17.798], [-12.334, 29.468, 17.752], [-12.18, 25.17, 20.271], [-6.802, 23.696, 20.326], [-5.241, 18.234, 20.244], [-19.332, 32.208, 20.194], [-13.797, 30.635, 20.159], [-9.539, 24.419, 20.348], [-7.956, 19.014, 20.307], [-18.124, 36.886, 20.302], [-16.542, 31.408, 20.269], [-14.915, 25.974, 20.278], [-11.48, 22.525, 20.337], [-6.005, 20.96, 20.262], [-20.085, 34.95, 20.214], [-14.578, 33.374, 20.264], [-12.994, 27.941, 20.265], [-10.318, 27.17, 20.443], [-8.714, 21.708, 20.39], [-7.18, 16.277, 20.304], [-17.365, 34.124, 20.197], [-15.727, 28.671, 20.268], [-9.888, 22.863, 22.696], [-4.432, 21.305, 22.696], [-18.462, 35.334, 22.696], [-16.903, 29.878, 22.696], [-11.447, 28.319, 22.696], [-12.616, 23.643, 22.696], [-7.16, 22.084, 22.696], [-21.19, 36.113, 22.696], [-15.734, 34.555, 22.696], [-14.175, 29.099, 22.696], [-10.668, 25.591, 22.696], [-9.109, 20.136, 22.696], [-19.241, 38.062, 22.696], [-17.682, 32.606, 22.696], [-12.226, 31.047, 22.696], [-7.94, 24.812, 22.696], [-6.381, 19.356, 22.696], [-20.41, 33.386, 22.696], [-14.954, 31.827, 22.696], [-13.396, 26.371, 22.696], [-9.109, 25.981, 25.052], [-7.55, 20.525, 25.052], [-21.579, 34.555, 25.052], [-16.124, 32.996, 25.052], [-14.565, 27.54, 25.052], [-10.278, 21.305, 25.052], [-4.822, 19.746, 25.052], [-18.852, 33.775, 25.052], [-13.396, 32.216, 25.052], [-11.837, 26.76, 25.052], [-8.329, 23.253, 25.052], [-6.771, 17.797, 25.052], [-16.903, 35.724, 25.052], [-15.344, 30.268, 25.052], [-13.785, 24.812, 25.052], [-11.057, 24.032, 25.052], [-5.602, 22.474, 25.052], [-19.631, 36.503, 25.052], [-18.072, 31.047, 25.052], [-12.616, 29.488, 25.052]]}, "structure_relaxed_by_DFT": {"cell_angstrom": [[3.897, 3.897, 0.0], [-15.588, 19.485, 0.0], [0.0, 0.0, 30.552]], "elements": ["Sr", "Sr", "Sr", "Sr", "Sr", "Sr", "Sr", "Sr", "Sr", "O", "O", "O", "O", "O", "O", "O", "O", "O", "Ti", "Ti", "Ti", "Ti", "Ti", "Ti", "Ti", "Ti", "Ti", "O", "O", "O", "O", "O", "O", "O", "O", "O", "O", "O", "O", "O", "O", "O", "O", "O", "O", "Sr", "Sr", "Sr", "Sr", "Sr", "Sr", "Sr", "Sr", "Sr", "O", "O", "O", "O", "O", "O", "O", "O", "O", "Ti", "Ti", "Ti", "Ti", "Ti", "Ti", "Ti", "Ti", "Ti", "O", "O", "O", "O", "O", "O", "O", "O", "O", "O", "O", "O", "O", "O", "O", "O", "O", "O", "Sr", "Sr", "Sr", "Sr", "Sr", "Sr", "Sr", "Sr", "Sr", "O", "O", "O", "O", "O", "O", "O", "O", "O", "Ti", "Ti", "Ti", "Ti", "Ti", "Ti", "Ti", "Ti", "Ti", "O", "O", "O", "O", "O", "O", "O", "O", "O", "O", "O", "O", "O", "O", "O", "O", "O", "O", "Al", "Al", "Al", "Al", "Al", "Al", "Al", "Al", "Al", "Al", "Al", "Al", "Al", "Al", "Al", "Sc", "Sc", "Sc", "Sc", "Sc", "Al", "Al", "Al", "Al", "Al", "Al", "Al", "Al", "Al", "Al", "Al", "Al", "Al", "Al", "Al", "Sc", "Sc", "Sc", "Sc", "Sc", "Al", "Al", "Al", "Al", "Al", "Al", "Al", "Al", "Al", "Al", "Al", "Al", "Al", "Al", "Al", "Sc", "Sc", "Sc", "Sc", "Sc", "Al", "Al", "Al", "Al", "Al", "Al", "Al", "Al", "Al", "Al", "Al", "Al", "Al", "Al", "Al", "Sc", "Sc", "Sc", "Sc", "Sc"], "positions_angstrom": [[-11.69, 15.589, 5.688], [-11.69, 19.486, 5.688], [-7.793, 11.692, 5.688], [-7.793, 15.589, 5.688], [-3.896, 7.795, 5.688], [-3.896, 11.692, 5.688], [-15.587, 19.486, 5.688], [0.001, 3.898, 5.688], [0.001, 7.795, 5.688], [-9.743, 17.537, 5.5], [-13.64, 17.537, 5.5], [-5.846, 13.64, 5.5], [-9.743, 13.64, 5.5], [-1.949, 9.743, 5.5], [-5.846, 9.743, 5.5], [1.948, 1.948, 5.5], [1.948, 5.846, 5.5], [-1.949, 5.846, 5.5], [-9.741, 17.537, 7.4], [-13.638, 17.537, 7.4], [-5.844, 13.64, 7.4], [-9.741, 13.64, 7.4], [-1.947, 9.743, 7.4], [-5.844, 9.743, 7.4], [-13.638, 21.434, 7.4], [1.95, 5.846, 7.4], [-1.947, 5.846, 7.4], [-11.691, 17.537, 7.446], [-11.691, 21.434, 7.446], [-7.794, 13.64, 7.446], [-7.794, 17.537, 7.446], [-3.897, 9.743, 7.446], [-7.794, 9.743, 7.446], [0.0, 1.949, 7.446], [0.0, 5.846, 7.446], [-3.897, 5.846, 7.446], [-9.741, 15.588, 7.447], [-9.741, 19.486, 7.447], [-5.844, 11.691, 7.447], [-5.844, 15.588, 7.447], [-1.947, 7.794, 7.447], [-5.844, 7.794, 7.447], [-13.638, 19.486, 7.447], [1.95, 3.897, 7.447], [-1.947, 3.897, 7.447], [-11.691, 15.588, 9.417], [-11.691, 19.485, 9.417], [-7.794, 11.691, 9.417], [-7.794, 15.588, 9.417], [-3.897, 7.794, 9.417], [-3.897, 11.691, 9.417], [0.0, 0.0, 9.417], [0.0, 3.897, 9.417], [0.0, 7.794, 9.417], [-9.743, 17.537, 9.417], [-13.64, 17.537, 9.417], [-5.846, 13.64, 9.417], [-9.743, 13.64, 9.417], [-1.949, 9.743, 9.417], [-5.846, 9.743, 9.417], [1.948, 1.948, 9.417], [1.948, 5.846, 9.417], [-1.949, 5.846, 9.417], [-9.746, 17.55, 11.317], [-13.613, 17.506, 11.333], [-5.848, 13.628, 11.304], [-9.706, 13.625, 11.331], [-1.953, 9.731, 11.308], [-5.875, 9.733, 11.33], [1.942, 1.958, 11.306], [1.949, 5.84, 11.362], [-1.954, 5.852, 11.299], [-11.695, 17.542, 11.301], [-11.691, 21.426, 11.438], [-7.77, 13.656, 11.312], [-7.781, 17.515, 11.467], [-3.9, 9.772, 11.472], [-7.805, 9.677, 11.372], [-0.002, 1.953, 11.349], [-0.005, 5.886, 11.373], [-3.893, 5.81, 11.348], [-9.739, 15.581, 11.444], [-9.722, 19.483, 11.304], [-5.885, 11.66, 11.424], [-5.803, 15.556, 11.357], [-1.995, 7.82, 11.305], [-5.817, 7.779, 11.396], [-13.634, 19.484, 11.435], [1.948, 3.908, 11.316], [-1.919, 3.935, 11.445], [-11.658, 15.619, 13.232], [-11.742, 19.473, 13.316], [-7.774, 11.63, 13.335], [-7.712, 15.567, 13.229], [-3.931, 7.762, 13.193], [-3.93, 11.65, 13.324], [-15.585, 19.487, 13.103], [-0.008, 3.908, 13.288], [-0.01, 7.758, 13.171], [-9.966, 17.698, 13.308], [-13.516, 17.38, 13.394], [-5.878, 13.589, 13.405], [-9.503, 13.456, 13.322], [-1.777, 9.685, 13.422], [-6.002, 9.664, 13.405], [1.829, 2.105, 13.318], [1.933, 5.82, 13.344], [-1.941, 6.137, 13.341], [-9.588, 17.454, 15.114], [-13.601, 17.311, 15.333], [-5.894, 13.643, 15.287], [-9.731, 13.695, 15.17], [-2.05, 9.742, 15.29], [-5.798, 9.644, 15.279], [-13.513, 21.551, 15.168], [1.786, 5.937, 15.379], [-2.039, 5.746, 15.171], [-11.696, 17.314, 15.552], [-11.64, 21.577, 15.154], [-7.816, 13.356, 15.582], [-7.766, 17.619, 14.888], [-3.898, 9.465, 15.037], [-3.91, 13.976, 15.506], [0.125, 2.373, 15.689], [-0.092, 5.806, 15.435], [-3.818, 6.334, 15.472], [-9.591, 15.557, 14.964], [-9.835, 19.333, 15.581], [-5.535, 11.647, 15.472], [-6.168, 15.551, 15.402], [-1.596, 8.004, 16.077], [-6.2, 7.765, 15.569], [-13.758, 19.644, 15.112], [2.326, 4.072, 15.198], [-2.151, 3.975, 14.947], [-9.212, 25.854, 18.126], [-7.621, 20.792, 17.383], [-21.827, 35.045, 17.294], [-15.942, 32.784, 17.879], [-14.17, 27.549, 17.848], [-10.432, 21.485, 18.041], [-4.996, 20.013, 17.808], [-19.49, 33.654, 17.406], [-13.398, 32.17, 17.792], [-11.701, 26.53, 17.414], [-8.495, 23.386, 17.993], [-6.833, 18.096, 17.906], [-17.071, 35.199, 17.345], [-15.359, 30.106, 17.302], [-13.637, 24.697, 18.047], [-11.52, 23.531, 16.308], [-5.702, 22.766, 17.804], [-19.614, 36.684, 17.753], [-18.064, 31.045, 17.767], [-12.321, 29.558, 17.624], [-12.182, 25.192, 20.205], [-6.799, 23.695, 20.267], [-5.257, 18.235, 20.209], [-19.325, 32.214, 20.171], [-13.778, 30.662, 20.101], [-9.528, 24.422, 20.297], [-7.958, 19.006, 20.275], [-18.117, 36.901, 20.233], [-16.539, 31.433, 20.237], [-14.898, 25.989, 20.208], [-11.469, 22.521, 20.278], [-6.007, 20.953, 20.216], [-20.083, 34.96, 20.171], [-14.576, 33.397, 20.229], [-12.971, 27.971, 20.227], [-10.306, 27.176, 20.376], [-8.704, 21.698, 20.299], [-7.183, 16.263, 20.206], [-17.376, 34.144, 20.107], [-15.708, 28.688, 20.15], [-9.884, 22.871, 22.636], [-4.428, 21.312, 22.636], [-18.458, 35.342, 22.636], [-16.899, 29.886, 22.636], [-11.443, 28.327, 22.636], [-12.612, 23.65, 22.636], [-7.156, 22.092, 22.636], [-21.186, 36.121, 22.636], [-15.73, 34.562, 22.636], [-14.171, 29.106, 22.636], [-10.663, 25.599, 22.636], [-9.105, 20.143, 22.636], [-19.237, 38.07, 22.636], [-17.678, 32.614, 22.636], [-12.222, 31.055, 22.636], [-7.936, 24.82, 22.636], [-6.377, 19.364, 22.636], [-20.406, 33.393, 22.636], [-14.95, 31.834, 22.636], [-13.391, 26.378, 22.636], [-9.105, 25.989, 24.991], [-7.546, 20.533, 24.991], [-21.575, 34.562, 24.991], [-16.119, 33.003, 24.991], [-14.56, 27.548, 24.991], [-10.274, 21.312, 24.991], [-4.818, 19.753, 24.991], [-18.847, 33.783, 24.991], [-13.391, 32.224, 24.991], [-11.833, 26.768, 24.991], [-8.325, 23.261, 24.991], [-6.766, 17.805, 24.991], [-16.899, 35.731, 24.991], [-15.34, 30.275, 24.991], [-13.781, 24.82, 24.991], [-11.053, 24.04, 24.991], [-5.597, 22.481, 24.991], [-19.627, 36.511, 24.991], [-18.068, 31.055, 24.991], [-12.612, 29.496, 24.991]]}, "notes_on_the_results": {"warnings": ["The first layer has been pulled out of shape. For 1 of its 5 Sc, the nearest atom of the film's other layers is 4.10 Å away, against 2.85 Å as it was laid. Parting the film just behind that layer wasn't calculated.", "The ceramic's top, from which the height is taken, is at its highest O, and 0.83 Å above the bare face's. Of the atoms in its outer 1 Å, 11 of 18 O have risen by 0.16 to 0.83 Å, 5 of 9 Ti have risen by 0.13 to 0.23 Å and 5 of 18 O have sunk by 0.13 to 0.36 Å. The rest have kept their heights within 0.1 Å.", "In every placing that PET-MAD tried, some atom left its layer, so this interface is not abrupt.", "By PET-MAD's energies of known phases, these two would react, by 0.12 eV an atom. This is their contact before any new phase has grown."]}, "run_times": ["search of a film's placings with PET-MAD (215 atoms): 319 s on 16 vCPUs (Intel Xeon).", "r²SCAN+rVV10 relaxation of a slab, 5 runs (80 to 215 atoms): 73 to 1,829 s each on 16 vCPUs (AMD EPYC, Intel Xeon).", "r²SCAN+rVV10 levels of a slab (215 atoms): 226 s on 16 vCPUs (Intel Xeon)."]}